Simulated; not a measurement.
{"formula": "K3NaOsO6", "space_group": "R-3c", "property": "band gap", "method": {"name": "HSE06, without phonons or spin–orbit coupling, but for the values that name the coupling", "program": "dft", "known_error": "In our tests on 13 compounds of Ru, Rh or Os without moments, to which it gave under 2.3 eV, HSE06's gap was always wider than the measured one, by 0.35 eV on average."}, "notes": ["HSE06's band edges were sought on its k-mesh, at points where the ground state's bands lie at or near their edges, and where its own levels pointed to a narrower gap. So a place that symmetry doesn't fix is usually taken from those bands, and is only rough.", "The change that spin–orbit coupling makes to the gap is from HSE06 made self-consistent with it.", "Coordinates of k are in the reciprocal axes of the conventional cell."], "values": {"band_gap_eV": 2.63, "gap_type": "indirect, but nearly direct", "valence_top_at": "near k = (0, 0, 1.29)", "conduction_bottom_at": "zone-boundary point k = (0.5, 0.5, 0)", "least_direct_gap_eV": 2.65, "least_direct_gap_at": "zone-boundary point k = (0.5, 0.5, 0)", "band_gap_with_spin_orbit_eV": 2.53, "least_direct_gap_with_spin_orbit_eV": 2.56}, "structure": {"cell": {"a": 10.171, "c": 11.664}, "sites": [["K", "18e", 0.353, 0, 0.25], ["Na", "6a", 0, 0, 0.25], ["Os", "6b", 0, 0, 0], ["O", "36f", 0.016, 0.1554, 0.407]], "relaxed_in": "r²SCAN", "starting_structure": "a guess, made by putting other elements into another crystal's structure, and relaxing or resizing it with learned potentials"}, "ground_state": {"method": "r²SCAN", "program": "dft", "energy_above_hull_meV_per_atom": 0, "band_gap_eV": 1.72, "band_gap_with_spin_orbit_eV": 1.63, "magnetic_order": "none"}, "run_times": {"this_property": ["HSE06 single point with band energies, 2 runs (22 atoms): 24 s (3×3×3 k-mesh, bands at 2 k-points) and 56 s (32 k-points, bands at 3 k-points) on 16 vCPUs.", "HSE06+SOC single point with band energies (22 atoms, 3×3×3 k-mesh, bands at 2 k-points): 2.5 min on 32 vCPUs (Intel Xeon).", "Together these used 1.7 vCPU-hours."]}}